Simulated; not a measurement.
{"material": "amorphous B₀.₉Y₀.₁O₀.₉₁N₀.₃₉ on GaN", "family": "amorphous insulators on GaN and silicon carbide", "design": {"channel": "GaN", "host": "B", "guest": "Y", "share": 0.1, "nitrogen": 0.3}, "what": "one periodic stack of amorphous B₀.₉Y₀.₁O₀.₉₁N₀.₃₉ and GaN(0001), with two interfaces", "formula": "Ga120Y6B54H18N146O60", "method": "Quenched from the melt with the learned potential PET-MAD, and partly relaxed in r²SCAN with the channel's inner planes held. The barriers use this stack's line-up, HSE06 edges for the channel, and dielectric-dependent PBE0 edges for the vibrating glass. The channel is two mirrored halves, whose backs are capped with hydrogen and face each other across a gap.", "check_against_measurements": {"summary": "Barriers for holes were compared with 18 photoemission values from three groups, mostly of simple oxides on GaN. A change of insulator within one group's values was 0.63 eV off, against 1.03 eV for predicting no change, but among the metal oxides alone it was hardly better than predicting no change. Barriers for electrons failed the same check (1.6 eV off, no better than no change), and oxynitrides, the interface's own dipole and the other properties are unchecked.", "properties": {"barrier for holes": {"bar": "missed, with an error in a change of 0.63 eV, where 0.5 was allowed and predicting no change gives 1.03", "least_change_taken_as_resolved": "0.65 eV"}}, "failed": {"barrier for electrons": "an error in a change of 1.63 eV, against a bar of 0.50 and 1.60 for predicting no change"}}, "known_limit": "Against 12 measured cases on GaN and SiC, ten of this method's conduction edges were within about 0.8 eV, as often high as low. MgO's was about 3 eV too low, and that of an oxide of Al and Ti 1.5 eV too high. So a change in the barrier for electrons between insulators was no better than predicting none.", "caveats": ["By our own rule, a cell is partly crystallised if its cations' strongest Bragg peak is over half a perfect crystal's. Glassy ones have 0.15 to 0.4 of it, and some lie between.", "The hybrid's gaps of these glasses can miss those of real films by about 2 eV either way. Silica's is 9.9 eV against a measured 8.9 (Afanas'ev and Stesmans, 2000), and MgO's barriers on GaN are 2.3 eV for holes and 0.1 for electrons, against a measured 1.2 and 2.8 (Supardan and colleagues, 2019)."], "quench_ps": 13.8, "partly_crystallised": false, "strongest_bragg_peak_of_the_cations": 0.115, "barriers_ev": {"electrons": 4.41, "holes": -0.508}, "r2scan_gap_at_one_k_point_ev": 0.206, "largest_force_left_ev_angstrom": 0.546, "structure_from_learned_potential": {"lattice_angstrom": [[9.567, 5.524, 0.0], [-9.567, 5.524, 0.0], [0.0, 0.0, 48.267]], "sites_fractional": [["Ga", 0.9964, 0.4971, 0.5742], ["Ga", 0.1818, 0.839, 0.5837], ["Ga", 0.9962, 0.9896, 0.5823], ["Ga", 0.1683, 0.3391, 0.5817], ["Ga", 0.3316, 0.6676, 0.5808], ["Ga", 0.3284, 0.1515, 0.5797], ["Ga", 0.4986, 0.495, 0.5815], ["Ga", 0.6687, 0.8314, 0.5817], ["Ga", 0.5037, 0.9956, 0.5729], ["Ga", 0.6625, 0.3264, 0.5802], ["Ga", 0.8388, 0.6637, 0.5832], ["Ga", 0.8345, 0.1643, 0.5809], ["N", 0.1625, 0.6652, 0.5674], ["N", 0.3388, 0.9966, 0.5647], ["N", 0.1653, 0.1641, 0.5706], ["N", 0.3357, 0.5033, 0.5683], ["N", 0.5025, 0.8283, 0.5667], ["N", 0.494, 0.3243, 0.5683], ["N", 0.67, 0.6632, 0.5697], ["N", 0.8347, 0.9975, 0.5682], ["N", 0.6693, 0.1645, 0.567], ["N", 0.8273, 0.4924, 0.567], ["N", 0.0074, 0.8287, 0.5691], ["N", 0.9992, 0.3307, 0.5672], ["Ga", 0.1674, 0.6686, 0.5267], ["Ga", 0.3323, 0.9993, 0.5252], ["Ga", 0.1657, 0.166, 0.528], ["Ga", 0.3339, 0.5007, 0.5275], ["Ga", 0.5007, 0.8309, 0.5261], ["Ga", 0.4991, 0.3323, 0.5273], ["Ga", 0.6677, 0.6663, 0.5283], ["Ga", 0.8335, 0.9991, 0.5276], ["Ga", 0.6687, 0.1681, 0.5262], ["Ga", 0.8315, 0.4999, 0.5265], ["Ga", 0.001, 0.8321, 0.5283], ["Ga", 1.0, 0.3318, 0.5264], ["N", 0.0, 0.5, 0.5142], ["N", 0.1667, 0.8333, 0.5142], ["N", 0.0, 0.0, 0.5142], ["N", 0.1667, 0.3333, 0.5142], ["N", 0.3333, 0.6667, 0.5142], ["N", 0.3333, 0.1667, 0.5142], ["N", 0.5, 0.5, 0.5142], ["N", 0.6667, 0.8333, 0.5142], ["N", 0.5, 0.0, 0.5142], ["N", 0.6667, 0.3333, 0.5142], ["N", 0.8333, 0.6667, 0.5142], ["N", 0.8333, 0.1667, 0.5142], ["Ga", 0.0, 0.5, 0.4737], ["Ga", 0.1667, 0.8333, 0.4737], ["Ga", 0.0, 0.0, 0.4737], ["Ga", 0.1667, 0.3333, 0.4737], ["Ga", 0.3333, 0.6667, 0.4737], ["Ga", 0.3333, 0.1667, 0.4737], ["Ga", 0.5, 0.5, 0.4737], ["Ga", 0.6667, 0.8333, 0.4737], ["Ga", 0.5, 0.0, 0.4737], ["Ga", 0.6667, 0.3333, 0.4737], ["Ga", 0.8333, 0.6667, 0.4737], ["Ga", 0.8333, 0.1667, 0.4737], ["N", 0.1667, 0.6667, 0.4604], ["N", 0.3333, 1.0, 0.4604], ["N", 0.1667, 0.1667, 0.4604], ["N", 0.3333, 0.5, 0.4604], ["N", 0.5, 0.8333, 0.4604], ["N", 0.5, 0.3333, 0.4604], ["N", 0.6667, 0.6667, 0.4604], ["N", 0.8333, 1.0, 0.4604], ["N", 0.6667, 0.1667, 0.4604], ["N", 0.8333, 0.5, 0.4604], ["N", 0.0, 0.8333, 0.4604], ["N", 1.0, 0.3333, 0.4604], ["Ga", 0.1667, 0.6667, 0.4199], ["Ga", 0.3333, 1.0, 0.4199], ["Ga", 0.1667, 0.1667, 0.4199], ["Ga", 0.3333, 0.5, 0.4199], ["Ga", 0.5, 0.8333, 0.4199], ["Ga", 0.5, 0.3333, 0.4199], ["Ga", 0.6667, 0.6667, 0.4199], ["Ga", 0.8333, 1.0, 0.4199], ["Ga", 0.6667, 0.1667, 0.4199], ["Ga", 0.8333, 0.5, 0.4199], ["Ga", 0.0, 0.8333, 0.4199], ["Ga", 1.0, 0.3333, 0.4199], ["N", 0.0, 0.5, 0.4066], ["N", 0.1667, 0.8333, 0.4066], ["N", 0.0, 0.0, 0.4066], ["N", 0.1667, 0.3333, 0.4066], ["N", 0.3333, 0.6667, 0.4066], ["N", 0.3333, 0.1667, 0.4066], ["N", 0.5, 0.5, 0.4066], ["N", 0.6667, 0.8333, 0.4066], ["N", 0.5, 0.0, 0.4066], ["N", 0.6667, 0.3333, 0.4066], ["N", 0.8333, 0.6667, 0.4066], ["N", 0.8333, 0.1667, 0.4066], ["Ga", 0.0, 0.5, 0.3661], ["Ga", 0.1667, 0.8333, 0.3661], ["Ga", 0.0, 0.0, 0.3661], ["Ga", 0.1667, 0.3333, 0.3661], ["Ga", 0.3333, 0.6667, 0.3661], ["Ga", 0.3333, 0.1667, 0.3661], ["Ga", 0.5, 0.5, 0.3661], ["Ga", 0.6667, 0.8333, 0.3661], ["Ga", 0.5, 0.0, 0.3661], ["Ga", 0.6667, 0.3333, 0.3661], ["Ga", 0.8333, 0.6667, 0.3661], ["Ga", 0.8333, 0.1667, 0.3661], ["N", 0.1667, 0.6667, 0.3528], ["N", 0.3333, 1.0, 0.3528], ["N", 0.1667, 0.1667, 0.3528], ["N", 0.3333, 0.5, 0.3528], ["N", 0.5, 0.8333, 0.3528], ["N", 0.5, 0.3333, 0.3528], ["N", 0.6667, 0.6667, 0.3528], ["N", 0.8333, 1.0, 0.3528], ["N", 0.6667, 0.1667, 0.3528], ["N", 0.8333, 0.5, 0.3528], ["N", 0.0, 0.8333, 0.3528], ["N", 1.0, 0.3333, 0.3528], ["H", 0.3333, 1.0, 0.3317], ["H", 0.1667, 0.1667, 0.3317], ["H", 0.3333, 0.5, 0.3317], ["H", 0.5, 0.8333, 0.3317], ["H", 0.6667, 0.6667, 0.3317], ["H", 0.6667, 0.1667, 0.3317], ["H", 0.8333, 0.5, 0.3317], ["H", 0.0, 0.8333, 0.3317], ["H", 1.0, 0.3333, 0.3317], ["Ga", 0.9978, 0.4996, 0.0032], ["Ga", 0.1663, 0.8353, 0.0069], ["Ga", 0.9878, 0.9928, 0.9957], ["Ga", 0.1705, 0.3391, 0.999], ["Ga", 0.3374, 0.6694, 0.0013], ["Ga", 0.3245, 0.162, 0.9987], ["Ga", 0.5056, 0.5109, 0.002], ["Ga", 0.6688, 0.8391, 0.0002], ["Ga", 0.5008, 0.999, 0.9985], ["Ga", 0.6673, 0.3386, 0.0033], ["Ga", 0.8378, 0.6755, 0.9997], ["Ga", 0.8387, 0.1743, 0.003], ["N", 0.1644, 0.667, 0.0136], ["N", 0.3358, 0.0018, 0.0129], ["N", 0.1581, 0.1639, 0.0107], ["N", 0.3365, 0.5017, 0.0143], ["N", 0.5006, 0.8369, 0.0136], ["N", 0.4948, 0.3317, 0.0121], ["N", 0.6742, 0.6761, 0.0142], ["N", 0.8347, 0.0062, 0.0138], ["N", 0.6647, 0.169, 0.0125], ["N", 0.8344, 0.5042, 0.0146], ["N", 0.0028, 0.8398, 0.0139], ["N", 0.0075, 0.3413, 0.0148], ["Ga", 0.1668, 0.6658, 0.055], ["Ga", 0.3357, 0.0021, 0.0543], ["Ga", 0.164, 0.1656, 0.0524], ["Ga", 0.3333, 0.4995, 0.0542], ["Ga", 0.5008, 0.834, 0.0539], ["Ga", 0.4982, 0.3328, 0.0538], ["Ga", 0.6681, 0.6686, 0.0542], ["Ga", 0.8342, 0.0001, 0.0538], ["Ga", 0.6661, 0.1661, 0.054], ["Ga", 0.8338, 0.5013, 0.0549], ["Ga", 0.9986, 0.8348, 0.0545], ["Ga", 0.0019, 0.3342, 0.0548], ["N", 0.0, 0.5, 0.0671], ["N", 0.1667, 0.8333, 0.0671], ["N", 0.0, 0.0, 0.0671], ["N", 0.1667, 0.3333, 0.0671], ["N", 0.3333, 0.6667, 0.0671], ["N", 0.3333, 0.1667, 0.0671], ["N", 0.5, 0.5, 0.0671], ["N", 0.6667, 0.8333, 0.0671], ["N", 0.5, 0.0, 0.0671], ["N", 0.6667, 0.3333, 0.0671], ["N", 0.8333, 0.6667, 0.0671], ["N", 0.8333, 0.1667, 0.0671], ["Ga", 0.0, 0.5, 0.1076], ["Ga", 0.1667, 0.8333, 0.1076], ["Ga", 0.0, 0.0, 0.1076], ["Ga", 0.1667, 0.3333, 0.1076], ["Ga", 0.3333, 0.6667, 0.1076], ["Ga", 0.3333, 0.1667, 0.1076], ["Ga", 0.5, 0.5, 0.1076], ["Ga", 0.6667, 0.8333, 0.1076], ["Ga", 0.5, 0.0, 0.1076], ["Ga", 0.6667, 0.3333, 0.1076], ["Ga", 0.8333, 0.6667, 0.1076], ["Ga", 0.8333, 0.1667, 0.1076], ["N", 0.1667, 0.6667, 0.1209], ["N", 0.3333, 1.0, 0.1209], ["N", 0.1667, 0.1667, 0.1209], ["N", 0.3333, 0.5, 0.1209], ["N", 0.5, 0.8333, 0.1209], ["N", 0.5, 0.3333, 0.1209], ["N", 0.6667, 0.6667, 0.1209], ["N", 0.8333, 1.0, 0.1209], ["N", 0.6667, 0.1667, 0.1209], ["N", 0.8333, 0.5, 0.1209], ["N", 0.0, 0.8333, 0.1209], ["N", 1.0, 0.3333, 0.1209], ["Ga", 0.1667, 0.6667, 0.1614], ["Ga", 0.3333, 1.0, 0.1614], ["Ga", 0.1667, 0.1667, 0.1614], ["Ga", 0.3333, 0.5, 0.1614], ["Ga", 0.5, 0.8333, 0.1614], ["Ga", 0.5, 0.3333, 0.1614], ["Ga", 0.6667, 0.6667, 0.1614], ["Ga", 0.8333, 1.0, 0.1614], ["Ga", 0.6667, 0.1667, 0.1614], ["Ga", 0.8333, 0.5, 0.1614], ["Ga", 0.0, 0.8333, 0.1614], ["Ga", 1.0, 0.3333, 0.1614], ["N", 0.0, 0.5, 0.1747], ["N", 0.1667, 0.8333, 0.1747], ["N", 0.0, 0.0, 0.1747], ["N", 0.1667, 0.3333, 0.1747], ["N", 0.3333, 0.6667, 0.1747], ["N", 0.3333, 0.1667, 0.1747], ["N", 0.5, 0.5, 0.1747], ["N", 0.6667, 0.8333, 0.1747], ["N", 0.5, 0.0, 0.1747], ["N", 0.6667, 0.3333, 0.1747], ["N", 0.8333, 0.6667, 0.1747], ["N", 0.8333, 0.1667, 0.1747], ["Ga", 0.0, 0.5, 0.2152], ["Ga", 0.1667, 0.8333, 0.2152], ["Ga", 0.0, 0.0, 0.2152], ["Ga", 0.1667, 0.3333, 0.2152], ["Ga", 0.3333, 0.6667, 0.2152], ["Ga", 0.3333, 0.1667, 0.2152], ["Ga", 0.5, 0.5, 0.2152], ["Ga", 0.6667, 0.8333, 0.2152], ["Ga", 0.5, 0.0, 0.2152], ["Ga", 0.6667, 0.3333, 0.2152], ["Ga", 0.8333, 0.6667, 0.2152], ["Ga", 0.8333, 0.1667, 0.2152], ["N", 0.1667, 0.6667, 0.2285], ["N", 0.3333, 1.0, 0.2285], ["N", 0.1667, 0.1667, 0.2285], ["N", 0.3333, 0.5, 0.2285], ["N", 0.5, 0.8333, 0.2285], ["N", 0.5, 0.3333, 0.2285], ["N", 0.6667, 0.6667, 0.2285], ["N", 0.8333, 1.0, 0.2285], ["N", 0.6667, 0.1667, 0.2285], ["N", 0.8333, 0.5, 0.2285], ["N", 0.0, 0.8333, 0.2285], ["N", 1.0, 0.3333, 0.2285], ["H", 0.3333, 1.0, 0.2496], ["H", 0.1667, 0.1667, 0.2496], ["H", 0.3333, 0.5, 0.2496], ["H", 0.5, 0.8333, 0.2496], ["H", 0.6667, 0.6667, 0.2496], ["H", 0.6667, 0.1667, 0.2496], ["H", 0.8333, 0.5, 0.2496], ["H", 0.0, 0.8333, 0.2496], ["H", 1.0, 0.3333, 0.2496], ["B", 0.3017, 0.691, 0.9376], ["N", 0.5608, 0.0055, 0.8599], ["O", 0.377, 0.8203, 0.9261], ["O", 0.8569, 0.6283, 0.7412], ["B", 0.6392, 0.7269, 0.8416], ["B", 0.4048, 0.4267, 0.6408], ["O", 0.7004, 0.4227, 0.9638], ["N", 0.6805, 0.8678, 0.8413], ["B", 0.0333, 0.0332, 0.6387], ["O", 0.6284, 0.2195, 0.8863], ["B", 0.3843, 0.3056, 0.7538], ["O", 0.5301, 0.4253, 0.8298], ["B", 0.726, 0.304, 0.9052], ["O", 0.9496, 0.2689, 0.706], ["O", 0.4892, 0.4687, 0.6185], ["O", 0.0096, 0.8296, 0.796], ["Y", 0.9157, 0.9045, 0.831], ["O", 0.0955, 0.3549, 0.8013], ["O", 0.7921, 0.7042, 0.6546], ["N", 0.8893, 0.6702, 0.9615], ["B", 0.5293, 0.1895, 0.7456], ["B", 0.8649, 0.3117, 0.9494], ["B", 0.5235, 0.3238, 0.8129], ["B", 0.1382, 0.7209, 0.873], ["B", 0.3664, 0.8743, 0.7125], ["O", 0.1646, 0.3888, 0.618], ["Y", 0.345, 0.4035, 0.8594], ["N", 0.5829, 0.1219, 0.7617], ["O", 0.7531, 0.4404, 0.905], ["O", 0.914, 0.7963, 0.918], ["O", 0.1922, 0.7995, 0.8499], ["O", 0.8848, 0.4032, 0.7336], ["O", 0.8524, 0.6047, 0.6177], ["N", 0.8932, 0.3916, 0.8025], ["O", 0.3567, 0.9001, 0.6497], ["B", 0.7951, 0.5933, 0.6435], ["O", 0.9532, 0.8525, 0.8706], ["O", 0.5883, 0.0186, 0.9144], ["B", 0.454, 0.3218, 0.9123], ["O", 0.8719, 0.2232, 0.9668], ["B", 0.4761, 0.658, 0.6622], ["O", 0.3478, 0.5644, 0.7115], ["N", 0.2789, 0.2838, 0.6434], ["N", 0.9784, 0.0721, 0.7035], ["N", 0.9814, 0.8678, 0.7303], ["Y", 0.3626, 0.9896, 0.8381], ["B", 0.7239, 0.7163, 0.6779], ["N", 0.3207, 0.1684, 0.8582], ["N", 0.7507, 0.6956, 0.7048], ["B", 0.1073, 0.6987, 0.6993], ["Y", 0.7003, 0.9592, 0.7024], ["B", 0.7948, 0.9406, 0.9502], ["O", 0.5772, 0.2455, 0.7183], ["O", 0.7409, 0.0234, 0.7471], ["N", 0.3277, 0.1879, 0.9097], ["O", 0.308, 0.5742, 0.8352], ["O", 0.259, 0.9793, 0.613], ["B", 0.1508, 0.2825, 0.6348], ["O", 0.7152, 0.6778, 0.8261], ["Y", 0.0798, 0.7645, 0.7567], ["B", 0.5403, 0.0718, 0.8849], ["N", 0.0174, 0.1572, 0.6391], ["B", 0.58, 0.4351, 0.9567], ["N", 0.7278, 0.4563, 0.658], ["N", 0.4826, 0.3213, 0.9408], ["O", 0.5553, 0.6118, 0.8577], ["B", 0.6241, 0.9385, 0.8518], ["O", 0.8142, 0.1641, 0.6183], ["B", 0.7346, 0.0982, 0.9228], ["B", 0.8432, 0.5269, 0.9581], ["B", 0.6396, 0.5515, 0.8432], ["O", 0.4319, 0.518, 0.6621], ["O", 0.1358, 0.0352, 0.655], ["B", 0.6809, 0.8637, 0.6446], ["O", 0.1793, 0.373, 0.9612], ["N", 0.6216, 0.765, 0.6684], ["O", 0.2195, 0.2636, 0.8239], ["B", 0.2272, 0.4399, 0.7171], ["B", 0.9932, 0.9779, 0.7169], ["N", 0.906, 0.9122, 0.9602], ["B", 0.672, 0.4637, 0.8861], ["B", 0.9086, 0.7943, 0.9462], ["N", 0.4146, 0.2011, 0.7571], ["O", 0.0607, 0.7358, 0.8932], ["O", 0.1079, 0.5514, 0.7789], ["O", 0.6304, 0.2787, 0.6177], ["B", 0.3371, 0.1242, 0.8842], ["O", 0.7823, 0.9971, 0.6529], ["N", 0.4603, 0.8227, 0.7158], ["O", 0.2798, 0.1094, 0.9616], ["B", 0.1844, 0.5144, 0.8964], ["B", 0.2252, 0.5018, 0.9512], ["B", 0.977, 0.7981, 0.8931], ["O", 0.5303, 0.4177, 0.892], ["O", 0.3848, 0.6999, 0.6535], ["B", 0.856, 0.7327, 0.7252], ["B", 0.5446, 0.1193, 0.703], ["B", 0.0417, 0.2191, 0.7036], ["O", 0.1995, 0.4091, 0.8864], ["O", 0.6691, 0.8788, 0.9632], ["B", 0.4842, 0.9427, 0.9361], ["N", 0.7923, 0.2514, 0.9234], ["O", 0.3174, 0.6618, 0.7531], ["B", 0.2659, 0.1532, 0.6518], ["B", 0.3265, 0.9954, 0.6383], ["O", 0.5625, 0.539, 0.9651], ["O", 0.3107, 0.7545, 0.6115], ["N", 0.2561, 0.9693, 0.7825], ["O", 0.724, 0.5261, 0.8618], ["B", 0.7705, 0.3712, 0.8009], ["N", 0.2113, 0.7842, 0.7154], ["B", 0.3577, 0.1142, 0.7827], ["O", 0.9659, 0.9357, 0.6189], ["N", 0.3069, 0.639, 0.9644], ["O", 0.1569, 0.0184, 0.8236], ["B", 0.9806, 0.3717, 0.7262], ["O", 0.3732, 0.1228, 0.6516], ["N", 0.1258, 0.4439, 0.7358], ["O", 0.645, 0.3513, 0.7992], ["N", 0.1678, 0.6039, 0.8749], ["O", 0.3926, 0.0303, 0.8861], ["O", 0.4985, 0.0058, 0.9603], ["N", 0.3957, 0.1935, 0.809], ["O", 0.9725, 0.1143, 0.8173], ["B", 0.3528, 0.7834, 0.6385], ["B", 0.0848, 0.2374, 0.814], ["O", 0.4097, 0.0144, 0.7076], ["B", 0.1871, 0.5492, 0.7566], ["O", 0.3552, 0.3985, 0.7529], ["B", 0.1402, 0.9379, 0.7999], ["B", 0.2368, 0.5944, 0.8524], ["B", 0.268, 0.1624, 0.8295], ["Y", 0.7786, 0.4722, 0.707], ["B", 0.6756, 0.3597, 0.6386], ["B", 0.3505, 0.1878, 0.9402], ["B", 0.3801, 0.6839, 0.7267], ["B", 0.6665, 0.074, 0.7548], ["O", 0.1843, 0.3166, 0.7027], ["O", 0.6427, 0.1094, 0.6893], ["O", 0.6346, 0.8288, 0.6186], ["N", 0.2084, 0.5573, 0.9244], ["O", 0.9962, 0.6114, 0.6872], ["O", 0.8062, 0.0317, 0.9284], ["B", 0.029, 0.427, 0.7948], ["O", 0.9227, 0.4584, 0.9578], ["B", 0.8712, 0.114, 0.636]]}, "structure_after_r2scan": {"lattice_angstrom": [[9.567, 5.524, 0.0], [-9.567, 5.524, 0.0], [0.0, 0.0, 48.267]], "sites_fractional": [["Ga", 0.9931, 0.4933, 0.5759], ["Ga", 0.1824, 0.8389, 0.5819], ["Ga", 0.0002, 0.9954, 0.5837], ["Ga", 0.1671, 0.3418, 0.5817], ["Ga", 0.3289, 0.6725, 0.5806], ["Ga", 0.3327, 0.1585, 0.5821], ["Ga", 0.4985, 0.4995, 0.5826], ["Ga", 0.6655, 0.8362, 0.5816], ["Ga", 0.4957, 0.9905, 0.5767], ["Ga", 0.661, 0.3267, 0.5812], ["Ga", 0.8373, 0.6649, 0.5842], ["Ga", 0.8309, 0.1643, 0.5817], ["N", 0.1579, 0.6605, 0.5671], ["N", 0.3361, 0.9989, 0.5647], ["N", 0.1676, 0.1689, 0.5705], ["N", 0.336, 0.5074, 0.5683], ["N", 0.4985, 0.8276, 0.5657], ["N", 0.4958, 0.3302, 0.5688], ["N", 0.6705, 0.6685, 0.5702], ["N", 0.8367, 0.9999, 0.5686], ["N", 0.6631, 0.1612, 0.568], ["N", 0.8264, 0.4931, 0.5677], ["N", 0.0069, 0.8307, 0.5698], ["N", 0.9969, 0.3297, 0.5668], ["Ga", 0.1664, 0.667, 0.5267], ["Ga", 0.3331, 0.0001, 0.5257], ["Ga", 0.1664, 0.1665, 0.5289], ["Ga", 0.3342, 0.5013, 0.5279], ["Ga", 0.5003, 0.8321, 0.5262], ["Ga", 0.4986, 0.3326, 0.5281], ["Ga", 0.6675, 0.6671, 0.5288], ["Ga", 0.8343, 1.0, 0.5282], ["Ga", 0.6669, 0.1666, 0.5273], ["Ga", 0.8314, 0.4996, 0.5272], ["Ga", 0.001, 0.8328, 0.5288], ["Ga", 0.9998, 0.3319, 0.5267], ["N", 0.0, 0.5, 0.5142], ["N", 0.1667, 0.8333, 0.5142], ["N", 0.0, 0.0, 0.5142], ["N", 0.1667, 0.3333, 0.5142], ["N", 0.3333, 0.6667, 0.5142], ["N", 0.3333, 0.1667, 0.5142], ["N", 0.5, 0.5, 0.5142], ["N", 0.6667, 0.8333, 0.5142], ["N", 0.5, 0.0, 0.5142], ["N", 0.6667, 0.3333, 0.5142], ["N", 0.8333, 0.6667, 0.5142], ["N", 0.8333, 0.1667, 0.5142], ["Ga", 0.0, 0.5, 0.4737], ["Ga", 0.1667, 0.8333, 0.4737], ["Ga", 0.0, 0.0, 0.4737], ["Ga", 0.1667, 0.3333, 0.4737], ["Ga", 0.3333, 0.6667, 0.4737], ["Ga", 0.3333, 0.1667, 0.4737], ["Ga", 0.5, 0.5, 0.4737], ["Ga", 0.6667, 0.8333, 0.4737], ["Ga", 0.5, 0.0, 0.4737], ["Ga", 0.6667, 0.3333, 0.4737], ["Ga", 0.8333, 0.6667, 0.4737], ["Ga", 0.8333, 0.1667, 0.4737], ["N", 0.1667, 0.6667, 0.4604], ["N", 0.3333, 1.0, 0.4604], ["N", 0.1667, 0.1667, 0.4604], ["N", 0.3333, 0.5, 0.4604], ["N", 0.5, 0.8333, 0.4604], ["N", 0.5, 0.3333, 0.4604], ["N", 0.6667, 0.6667, 0.4604], ["N", 0.8333, 1.0, 0.4604], ["N", 0.6667, 0.1667, 0.4604], ["N", 0.8333, 0.5, 0.4604], ["N", 0.0, 0.8333, 0.4604], ["N", 1.0, 0.3333, 0.4604], ["Ga", 0.1667, 0.6667, 0.4199], ["Ga", 0.3333, 1.0, 0.4199], ["Ga", 0.1667, 0.1667, 0.4199], ["Ga", 0.3333, 0.5, 0.4199], ["Ga", 0.5, 0.8333, 0.4199], ["Ga", 0.5, 0.3333, 0.4199], ["Ga", 0.6667, 0.6667, 0.4199], ["Ga", 0.8333, 1.0, 0.4199], ["Ga", 0.6667, 0.1667, 0.4199], ["Ga", 0.8333, 0.5, 0.4199], ["Ga", 0.0, 0.8333, 0.4199], ["Ga", 1.0, 0.3333, 0.4199], ["N", 0.0, 0.5, 0.4066], ["N", 0.1667, 0.8333, 0.4066], ["N", 0.0, 0.0, 0.4066], ["N", 0.1667, 0.3333, 0.4066], ["N", 0.3333, 0.6667, 0.4066], ["N", 0.3333, 0.1667, 0.4066], ["N", 0.5, 0.5, 0.4066], ["N", 0.6667, 0.8333, 0.4066], ["N", 0.5, 0.0, 0.4066], ["N", 0.6667, 0.3333, 0.4066], ["N", 0.8333, 0.6667, 0.4066], ["N", 0.8333, 0.1667, 0.4066], ["Ga", 0.0, 0.5, 0.3661], ["Ga", 0.1667, 0.8333, 0.3661], ["Ga", 0.0, 0.0, 0.3661], ["Ga", 0.1667, 0.3333, 0.3661], ["Ga", 0.3333, 0.6667, 0.3661], ["Ga", 0.3333, 0.1667, 0.3661], ["Ga", 0.5, 0.5, 0.3661], ["Ga", 0.6667, 0.8333, 0.3661], ["Ga", 0.5, 0.0, 0.3661], ["Ga", 0.6667, 0.3333, 0.3661], ["Ga", 0.8333, 0.6667, 0.3661], ["Ga", 0.8333, 0.1667, 0.3661], ["N", 0.1667, 0.6667, 0.3528], ["N", 0.3333, 1.0, 0.3528], ["N", 0.1667, 0.1667, 0.3528], ["N", 0.3333, 0.5, 0.3528], ["N", 0.5, 0.8333, 0.3528], ["N", 0.5, 0.3333, 0.3528], ["N", 0.6667, 0.6667, 0.3528], ["N", 0.8333, 1.0, 0.3528], ["N", 0.6667, 0.1667, 0.3528], ["N", 0.8333, 0.5, 0.3528], ["N", 0.0, 0.8333, 0.3528], ["N", 1.0, 0.3333, 0.3528], ["H", 0.3333, 1.0, 0.3317], ["H", 0.1667, 0.1667, 0.3317], ["H", 0.3333, 0.5, 0.3317], ["H", 0.5, 0.8333, 0.3317], ["H", 0.6667, 0.6667, 0.3317], ["H", 0.6667, 0.1667, 0.3317], ["H", 0.8333, 0.5, 0.3317], ["H", 0.0, 0.8333, 0.3317], ["H", 1.0, 0.3333, 0.3317], ["Ga", 0.9998, 0.4966, 0.0039], ["Ga", 0.167, 0.835, 0.0055], ["Ga", 0.9894, 0.9916, 0.9953], ["Ga", 0.1711, 0.3355, 0.9992], ["Ga", 0.3367, 0.6661, 0.0001], ["Ga", 0.3241, 0.1593, 0.9979], ["Ga", 0.5031, 0.5065, 0.0013], ["Ga", 0.6684, 0.8373, 0.9999], ["Ga", 0.4975, 0.9944, 0.9984], ["Ga", 0.6671, 0.3367, 0.001], ["Ga", 0.8361, 0.6729, 0.9982], ["Ga", 0.8356, 0.1742, 0.0011], ["N", 0.1649, 0.6669, 0.0137], ["N", 0.3348, 0.0007, 0.0134], ["N", 0.1589, 0.161, 0.0113], ["N", 0.3363, 0.4996, 0.0145], ["N", 0.4997, 0.833, 0.0138], ["N", 0.4951, 0.3292, 0.012], ["N", 0.6726, 0.6726, 0.0135], ["N", 0.835, 0.0076, 0.0132], ["N", 0.6616, 0.1663, 0.0123], ["N", 0.8349, 0.5018, 0.0135], ["N", 0.0013, 0.8359, 0.0133], ["N", 0.0071, 0.3368, 0.0149], ["Ga", 0.1672, 0.6664, 0.0546], ["Ga", 0.3354, 0.0019, 0.0539], ["Ga", 0.1643, 0.1651, 0.0522], ["Ga", 0.3334, 0.4994, 0.054], ["Ga", 0.5004, 0.8335, 0.0535], ["Ga", 0.4982, 0.3322, 0.0531], ["Ga", 0.6677, 0.6681, 0.0536], ["Ga", 0.8344, 0.001, 0.0531], ["Ga", 0.6657, 0.1661, 0.0532], ["Ga", 0.8332, 0.5009, 0.0541], ["Ga", 0.9987, 0.8344, 0.0538], ["Ga", 0.0015, 0.3331, 0.0546], ["N", 0.0, 0.5, 0.0671], ["N", 0.1667, 0.8333, 0.0671], ["N", 0.0, 0.0, 0.0671], ["N", 0.1667, 0.3333, 0.0671], ["N", 0.3333, 0.6667, 0.0671], ["N", 0.3333, 0.1667, 0.0671], ["N", 0.5, 0.5, 0.0671], ["N", 0.6667, 0.8333, 0.0671], ["N", 0.5, 0.0, 0.0671], ["N", 0.6667, 0.3333, 0.0671], ["N", 0.8333, 0.6667, 0.0671], ["N", 0.8333, 0.1667, 0.0671], ["Ga", 0.0, 0.5, 0.1076], ["Ga", 0.1667, 0.8333, 0.1076], ["Ga", 0.0, 0.0, 0.1076], ["Ga", 0.1667, 0.3333, 0.1076], ["Ga", 0.3333, 0.6667, 0.1076], ["Ga", 0.3333, 0.1667, 0.1076], ["Ga", 0.5, 0.5, 0.1076], ["Ga", 0.6667, 0.8333, 0.1076], ["Ga", 0.5, 0.0, 0.1076], ["Ga", 0.6667, 0.3333, 0.1076], ["Ga", 0.8333, 0.6667, 0.1076], ["Ga", 0.8333, 0.1667, 0.1076], ["N", 0.1667, 0.6667, 0.1209], ["N", 0.3333, 1.0, 0.1209], ["N", 0.1667, 0.1667, 0.1209], ["N", 0.3333, 0.5, 0.1209], ["N", 0.5, 0.8333, 0.1209], ["N", 0.5, 0.3333, 0.1209], ["N", 0.6667, 0.6667, 0.1209], ["N", 0.8333, 1.0, 0.1209], ["N", 0.6667, 0.1667, 0.1209], ["N", 0.8333, 0.5, 0.1209], ["N", 0.0, 0.8333, 0.1209], ["N", 1.0, 0.3333, 0.1209], ["Ga", 0.1667, 0.6667, 0.1614], ["Ga", 0.3333, 1.0, 0.1614], ["Ga", 0.1667, 0.1667, 0.1614], ["Ga", 0.3333, 0.5, 0.1614], ["Ga", 0.5, 0.8333, 0.1614], ["Ga", 0.5, 0.3333, 0.1614], ["Ga", 0.6667, 0.6667, 0.1614], ["Ga", 0.8333, 1.0, 0.1614], ["Ga", 0.6667, 0.1667, 0.1614], ["Ga", 0.8333, 0.5, 0.1614], ["Ga", 0.0, 0.8333, 0.1614], ["Ga", 1.0, 0.3333, 0.1614], ["N", 0.0, 0.5, 0.1747], ["N", 0.1667, 0.8333, 0.1747], ["N", 0.0, 0.0, 0.1747], ["N", 0.1667, 0.3333, 0.1747], ["N", 0.3333, 0.6667, 0.1747], ["N", 0.3333, 0.1667, 0.1747], ["N", 0.5, 0.5, 0.1747], ["N", 0.6667, 0.8333, 0.1747], ["N", 0.5, 0.0, 0.1747], ["N", 0.6667, 0.3333, 0.1747], ["N", 0.8333, 0.6667, 0.1747], ["N", 0.8333, 0.1667, 0.1747], ["Ga", 0.0, 0.5, 0.2152], ["Ga", 0.1667, 0.8333, 0.2152], ["Ga", 0.0, 0.0, 0.2152], ["Ga", 0.1667, 0.3333, 0.2152], ["Ga", 0.3333, 0.6667, 0.2152], ["Ga", 0.3333, 0.1667, 0.2152], ["Ga", 0.5, 0.5, 0.2152], ["Ga", 0.6667, 0.8333, 0.2152], ["Ga", 0.5, 0.0, 0.2152], ["Ga", 0.6667, 0.3333, 0.2152], ["Ga", 0.8333, 0.6667, 0.2152], ["Ga", 0.8333, 0.1667, 0.2152], ["N", 0.1667, 0.6667, 0.2285], ["N", 0.3333, 1.0, 0.2285], ["N", 0.1667, 0.1667, 0.2285], ["N", 0.3333, 0.5, 0.2285], ["N", 0.5, 0.8333, 0.2285], ["N", 0.5, 0.3333, 0.2285], ["N", 0.6667, 0.6667, 0.2285], ["N", 0.8333, 1.0, 0.2285], ["N", 0.6667, 0.1667, 0.2285], ["N", 0.8333, 0.5, 0.2285], ["N", 0.0, 0.8333, 0.2285], ["N", 1.0, 0.3333, 0.2285], ["H", 0.3333, 1.0, 0.2496], ["H", 0.1667, 0.1667, 0.2496], ["H", 0.3333, 0.5, 0.2496], ["H", 0.5, 0.8333, 0.2496], ["H", 0.6667, 0.6667, 0.2496], ["H", 0.6667, 0.1667, 0.2496], ["H", 0.8333, 0.5, 0.2496], ["H", 0.0, 0.8333, 0.2496], ["H", 1.0, 0.3333, 0.2496], ["B", 0.2892, 0.6698, 0.9367], ["N", 0.5129, 0.9842, 0.8515], ["O", 0.3604, 0.7998, 0.9256], ["O", 0.822, 0.6168, 0.7256], ["B", 0.5993, 0.7036, 0.8381], ["B", 0.4072, 0.4567, 0.6415], ["O", 0.6877, 0.4191, 0.9633], ["N", 0.6398, 0.8449, 0.8376], ["B", 0.0516, 0.0567, 0.6398], ["O", 0.5944, 0.1815, 0.8842], ["B", 0.3685, 0.2866, 0.7512], ["O", 0.4885, 0.4028, 0.8258], ["B", 0.6943, 0.275, 0.9019], ["O", 0.9452, 0.2918, 0.7138], ["O", 0.4979, 0.4973, 0.6197], ["O", 0.9684, 0.806, 0.7905], ["Y", 0.8736, 0.8802, 0.8269], ["O", 0.0562, 0.3399, 0.8044], ["O", 0.7646, 0.7041, 0.6521], ["N", 0.8736, 0.6678, 0.9598], ["B", 0.5182, 0.176, 0.7478], ["B", 0.8453, 0.3182, 0.9446], ["B", 0.4872, 0.2879, 0.8152], ["B", 0.0904, 0.6782, 0.8764], ["B", 0.3575, 0.868, 0.7127], ["O", 0.1723, 0.4094, 0.6168], ["Y", 0.2956, 0.3986, 0.8524], ["N", 0.5703, 0.1078, 0.7637], ["O", 0.7191, 0.41, 0.8996], ["O", 0.8895, 0.7984, 0.9166], ["O", 0.156, 0.73, 0.849], ["O", 0.9211, 0.4536, 0.741], ["O", 0.8475, 0.608, 0.6188], ["N", 0.8801, 0.4138, 0.8067], ["O", 0.3873, 0.951, 0.6477], ["B", 0.7824, 0.5976, 0.6441], ["O", 0.911, 0.8278, 0.8674], ["O", 0.5863, 0.9847, 0.92], ["B", 0.4288, 0.2992, 0.9099], ["O", 0.8598, 0.2597, 0.9678], ["B", 0.4653, 0.691, 0.6572], ["O", 0.3419, 0.5615, 0.7167], ["N", 0.2877, 0.3134, 0.6449], ["N", 0.9588, 0.0828, 0.7068], ["N", 0.9657, 0.8633, 0.7261], ["Y", 0.2992, 0.9454, 0.8338], ["B", 0.7045, 0.7427, 0.6733], ["N", 0.2582, 0.1443, 0.8573], ["N", 0.7345, 0.759, 0.7009], ["B", 0.1118, 0.6752, 0.6972], ["Y", 0.6882, 0.9461, 0.7064], ["B", 0.7984, 0.9456, 0.9509], ["O", 0.575, 0.2376, 0.7212], ["O", 0.7211, 0.9976, 0.7515], ["N", 0.3048, 0.1636, 0.9089], ["O", 0.2642, 0.5767, 0.8376], ["O", 0.3073, 0.0531, 0.614], ["B", 0.1605, 0.3061, 0.6347], ["O", 0.6751, 0.6547, 0.8226], ["Y", 0.0346, 0.7343, 0.7514], ["B", 0.4945, 0.0572, 0.8741], ["N", 0.0305, 0.1767, 0.6376], ["B", 0.5602, 0.4199, 0.9546], ["N", 0.7242, 0.4629, 0.6589], ["N", 0.4706, 0.3052, 0.9381], ["O", 0.5164, 0.5894, 0.8545], ["B", 0.5797, 0.9166, 0.8452], ["O", 0.8372, 0.2035, 0.6182], ["B", 0.7229, 0.0844, 0.9245], ["B", 0.828, 0.5254, 0.9537], ["B", 0.5981, 0.5272, 0.8398], ["O", 0.4175, 0.5517, 0.6605], ["O", 0.1532, 0.0658, 0.6573], ["B", 0.6777, 0.9057, 0.6413], ["O", 0.175, 0.3551, 0.9618], ["N", 0.6088, 0.7947, 0.6614], ["O", 0.1773, 0.2336, 0.8192], ["B", 0.2337, 0.4314, 0.7255], ["B", 0.9772, 0.9824, 0.7165], ["N", 0.9063, 0.9126, 0.9606], ["B", 0.6355, 0.436, 0.8818], ["B", 0.8982, 0.7941, 0.9448], ["N", 0.3985, 0.1844, 0.7576], ["O", 0.0287, 0.7289, 0.8926], ["O", 0.1081, 0.5568, 0.785], ["O", 0.6251, 0.2852, 0.6185], ["B", 0.293, 0.1048, 0.8815], ["O", 0.7958, 0.0218, 0.6505], ["N", 0.4502, 0.8176, 0.718], ["O", 0.2719, 0.1007, 0.9619], ["B", 0.1565, 0.4835, 0.8966], ["B", 0.2188, 0.4831, 0.951], ["B", 0.9412, 0.7875, 0.891], ["O", 0.4968, 0.391, 0.8887], ["O", 0.3709, 0.7263, 0.6465], ["B", 0.8349, 0.742, 0.7168], ["B", 0.5412, 0.1146, 0.7046], ["B", 0.0284, 0.2298, 0.7088], ["O", 0.1668, 0.3778, 0.8854], ["O", 0.6706, 0.8797, 0.9636], ["B", 0.4719, 0.918, 0.9371], ["N", 0.7659, 0.2337, 0.9213], ["O", 0.3162, 0.67, 0.7576], ["B", 0.2801, 0.1885, 0.6551], ["B", 0.3631, 0.0571, 0.6398], ["O", 0.5365, 0.5188, 0.964], ["O", 0.3155, 0.8074, 0.6069], ["N", 0.2189, 0.9473, 0.7793], ["O", 0.6851, 0.5015, 0.8576], ["B", 0.7486, 0.3544, 0.8093], ["N", 0.202, 0.7742, 0.7138], ["B", 0.3245, 0.0912, 0.7818], ["O", 0.991, 0.9534, 0.6204], ["N", 0.2942, 0.6219, 0.9643], ["O", 0.1132, 0.9857, 0.8208], ["B", 0.9989, 0.3942, 0.7346], ["O", 0.3942, 0.1675, 0.6572], ["N", 0.135, 0.4375, 0.7452], ["O", 0.6131, 0.2909, 0.8117], ["N", 0.1181, 0.5663, 0.8788], ["O", 0.3531, 0.0105, 0.8793], ["O", 0.4631, 0.9725, 0.9617], ["N", 0.3568, 0.161, 0.809], ["O", 0.9286, 0.089, 0.814], ["B", 0.3599, 0.8307, 0.6347], ["B", 0.0422, 0.2131, 0.812], ["O", 0.4052, 0.009, 0.7072], ["B", 0.1919, 0.5533, 0.7639], ["O", 0.3419, 0.3815, 0.7481], ["B", 0.0987, 0.9137, 0.7954], ["B", 0.1881, 0.6108, 0.8524], ["B", 0.2228, 0.1349, 0.8278], ["Y", 0.7943, 0.4273, 0.7051], ["B", 0.6712, 0.3666, 0.6395], ["B", 0.3358, 0.1714, 0.9388], ["B", 0.3724, 0.6824, 0.7306], ["B", 0.6482, 0.0518, 0.7585], ["O", 0.1709, 0.3168, 0.7071], ["O", 0.6467, 0.1155, 0.6912], ["O", 0.6309, 0.8957, 0.6146], ["N", 0.2034, 0.5332, 0.9241], ["O", 0.0077, 0.5761, 0.6849], ["O", 0.8208, 0.0483, 0.932], ["B", 0.0106, 0.4322, 0.7988], ["O", 0.9047, 0.4664, 0.946], ["B", 0.8864, 0.14, 0.635]]}, "definitions": "The barrier for holes is the channel's valence edge less the insulator's, and that for electrons is the insulator's conduction edge less the channel's. By our own rule, the glass's valence edge passes over one filled level for every 20 anions, which in oxides usually puts it 0.2 to 0.7 eV under the highest, and with nitrogen can put it further. Its conduction edge passes over up to as many empty levels that are spread over fewer than ten atoms.", "run_times": ["r²SCAN and HSE06 on the channel's crystal (4 atoms): 11 s on 16 vCPUs (Intel Xeon).", "melt, quench and vibrations of the glass with PET-MAD, 6 runs (136 atoms): 2,813 to 3,064 s each on 4 vCPUs (AMD EPYC).", "r²SCAN relaxation of the glass in the DFT code, 6 runs (136 atoms): 104 to 662 s each on 16 vCPUs (AMD EPYC, Intel Xeon).", "levels of the glass in the DFT code, once with HSE06 and twice with dielectric-dependent PBE0, 6 runs (136 atoms): 250 to 452 s each on 16 vCPUs (AMD EPYC, Intel Xeon).", "melt and quench of the insulator on the channel with PET-MAD, 10 runs (314 atoms): 1,206 to 2,616 s each on 16 vCPUs (AMD EPYC, Intel Xeon).", "r²SCAN relaxation of the stack in the DFT code, 10 runs (404 atoms): 323 to 1,519 s each on 16 vCPUs (AMD EPYC, Intel Xeon)."]}